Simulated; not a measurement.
{"formula": "CsNaBr2", "space_group": "P4/nmm", "property": "relaxed structure and formation energy", "method": {"name": "r²SCAN+rVV10", "program": "dft"}, "notes": ["The hull is built from a list of measured and predicted phases of these elements, in the same method. Most of those were relaxed by a learned potential and then loosely by DFT, which in a few left the potential's cell as it was.", "A label such as Br1 counts that element's sites, in the structure's order.", "The formation energy is relative to bcc Cs, bcc Na and solid Br₂.", "Our list of phases has no other structure of this formula, so none was compared.", "The gap of a halide in r²SCAN+rVV10 is typically 25 to 35% too narrow, by our tests."], "structure": {"origin_choice": 2, "cell": {"a": 5.36, "c": 10.301}, "sites": [["Cs", "2c", 0.25, 0.25, 0.3033], ["Na", "2c", 0.25, 0.25, 0.9112], ["Br", "2a", 0.75, 0.25, 0], ["Br", "2c", 0.25, 0.25, 0.6454]], "relaxed_in": "r²SCAN+rVV10", "before_relaxation": {"source": "a calculated one from the Alexandria database", "space_group": "P4/nmm", "origin_choice": 2, "cell": {"a": 5.446, "c": 10.905}, "sites": [["Cs", "2c", 0.25, 0.25, 0.3216], ["Na", "2c", 0.25, 0.25, 0.9073], ["Br", "2a", 0.75, 0.25, 0], ["Br", "2c", 0.25, 0.25, 0.6507]]}}, "values": {"formation_energy_eV_per_atom": -1.875, "energy_above_hull_meV_per_atom": 55, "cohesive_energy_eV_per_atom": 3.09, "band_gap_eV": 4.76, "gap_is_direct": false, "least_direct_gap_eV": 4.84, "density_g_per_cm3": 3.54, "volume_Å3_per_atom": 36.99, "magnetic_order": "none", "dimensions_of_bonding": 3, "is_polar": false, "nearest_neighbours_Å": {"Na–Br": 2.74, "Cs–Br": 3.52}, "neighbours": {"Cs": "9 Br (1 at 3.52, 4 at 3.83 and 4 at 4.12 Å) and 1 Na at 4.04 Å", "Na": "5 Br (1 at 2.74 and 4 at 2.83 Å) [NaBr₅ square pyramid]", "Br1": "4 Na at 2.83 Å and 4 Cs at 4.12 Å", "Br2": "1 Na at 2.74 Å and 5 Cs (1 at 3.52 and 4 at 3.83 Å)"}, "lowest_mixture_of_other_formulas": [{"formula": "CsBr", "space_group": "Pm-3m", "share_of_atoms": 0.5, "formation_energy_eV_per_atom": -2.06, "structure_is_from": "the Materials Project"}, {"formula": "NaBr", "space_group": "Fm-3m", "share_of_atoms": 0.5, "formation_energy_eV_per_atom": -1.8, "structure_is_from": "the Materials Project"}], "energy_above_that_mixture_meV_per_atom": 55}, "notes_on_the_results": {"notes": ["DFT reaches this structure both by itself and after a learned potential has taken the relaxation's first steps. No distortion of lower symmetry was looked for, except any that an order of spins or orbitals brings, so the crystal may be unstable against one.", "Through its 5 Br, Na shares edges with 4 Na, and corners with 4 Na (Na–Br–Na 142°). That count leaves out Cs.", "The relaxed crystal is itself among the listed phases, one built by analogy with a form of CsLiBr₂.", "No moments survive from a start with parallel spins.", "The band gap is indirect, from A to Γ. The least direct gap lies at Γ."], "on_the_method": {"known_error": "On compounds with a large volume per atom in our tests, it missed measured formation enthalpies by 0.06 eV per atom and volumes by 1.7% on average. Its competing phases and elements may have used any of our builds. Put on one zero, their energies agreed within 0.13 meV per atom in nine of ten, but about one magnetic run in fifty ended in another state."}}, "run_times": {"relaxation_and_ground_state": ["The learned potential PET-MAD, first guess at the structure, which DFT may not use (8 atoms): 10 s on 4 vCPUs (Intel Xeon).", "r²SCAN+rVV10 single point, 2 runs (8 atoms, 36 k-points, spin-polarised): 11 to 15 s each on 4 vCPUs (Intel Xeon).", "r²SCAN+rVV10 relaxation, 2 runs (8 atoms): 9 s (18 k-points, 5 steps) and 12 s (36 k-points, 6 steps) on 4 vCPUs (Intel Xeon).", "r²SCAN+rVV10 relaxation (8 atoms, 128 k-points, 3 steps): 5 s on 16 vCPUs (Intel Xeon).", "r²SCAN+rVV10 single point with band energies, 3 runs (8 atoms, 36 k-points): from 8 s (bands at 5 k-points) to 14 s (bands at 43 k-points) on 4 vCPUs (Intel Xeon), summing to 32 s.", "Together these used 7.3 vCPU-minutes."]}}